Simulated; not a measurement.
{"formula": "C26H22N4O2", "space_group": "P-1", "property": "orbital make-up of the electronic states", "method": {"name": "r²SCAN+rVV10, with Löwdin's projections of the states", "program": "our DFT code", "known_error": "In our tests on 61 crystals, our DFT code and VASP agreed within 0.05 eV on a centre and 1 point on a share nine times in ten, but another choice of orbitals often changes a share by 10 to 60% of itself, and typically moves a centre by 0.1 eV, or by 0.3 for an early metal's d and 0.7 for a metal's p."}, "notes": ["Our DFT code projects the states on free atoms' orbitals, made orthogonal by Löwdin's method, and our own script averages over energy, so counts and shares are approximate.", "A shell's centre is the mean energy of the middle 80% of its filled states, over all its element's atoms, and its marks are the means around their 10% and 90% points. Its count includes its share of the bonds, so a formally empty shell has one too.", "Energies are from the valence-band top, and states are counted down to −12 eV. A shell may have gaps between its marks, so its centre is a mean and needn't be a level. Weight in a distant band can pull a mark far out, and the centre too.", "The shares of the highest filled and the lowest empty state are means over any states that are degenerate with them. Those within 0.3 eV can differ, since a flatter band nearby can outweigh that state.", "The rest of the states lies in shells that aren't named, such as most elements' outer s, or in no orbital, as between the atoms.", "The remaining notes are on the crystal's structure and ground state.", "In a crystal of molecules, the gap in r²SCAN+rVV10 was typically 35 to 45% narrower than by G₀W₀ in our tests."], "caution": "Some of these results are doubtful; see the notes after them.", "values": {"filled_shells": {"C 2p": {"electrons_per_atom": 2.7, "centre_eV": -5.42, "lower_mark_eV": -9.5, "upper_mark_eV": -1.9}, "H 1s": {"electrons_per_atom": 0.6, "centre_eV": -6.57, "lower_mark_eV": -10.2, "upper_mark_eV": -3.7}, "O 2p": {"electrons_per_atom": 4.7, "centre_eV": -4.91, "lower_mark_eV": -9.4, "upper_mark_eV": -1.4}, "N 2p": {"electrons_per_atom": 3.4, "centre_eV": -4.27, "lower_mark_eV": -9.0, "upper_mark_eV": -1.7}}, "shares_within_0.3_eV_of_the_valence_band_top_percent": {"C 2p": 63, "O 2p": 35, "the rest": 1}, "shares_within_0.3_eV_of_the_conduction_band_bottom_percent": {"C 2p": 69, "N 2p": 27, "the rest": 4}, "shares_of_the_highest_filled_state_percent": {"C 2p": 63, "O 2p": 35, "the rest": 1}, "shares_of_the_lowest_empty_state_percent": {"C 2p": 67, "N 2p": 29, "the rest": 4}}, "structure": {"cell": {"a": 7.784, "b": 8.266, "c": 9.043, "alpha": 111.02, "beta": 109.57, "gamma": 95.57}, "sites": [["C", "2i", 0.033, 0.2215, 0.4714], ["C", "2i", 0.0622, 0.3497, 0.0139], ["C", "2i", 0.1181, 0.0976, 0.3895], ["C", "2i", 0.1271, 0.3212, 0.6496], ["C", "2i", 0.1266, 0.6658, 0.0803], ["C", "2i", 0.1518, 0.7598, 0.6273], ["C", "2i", 0.1883, 0.5177, 0.0943], ["C", "2i", 0.2147, 0.8078, 0.8048], ["C", "2i", 0.2736, 0.699, 0.5479], ["C", "2i", 0.2888, 0.0791, 0.4875], ["C", "2i", 0.2975, 0.2922, 0.7355], ["C", "2i", 0.3934, 0.7966, 0.8938], ["C", "2i", 0.4507, 0.6952, 0.648], ["H", "2i", 0.0507, 0.0136, 0.252], ["H", "2i", 0.0711, 0.421, 0.7221], ["H", "2i", 0.1256, 0.8531, 0.8731], ["H", "2i", 0.2264, 0.7951, 0.144], ["H", "2i", 0.2566, 0.2273, 0.08], ["H", "2i", 0.2343, 0.6615, 0.4111], ["H", "2i", 0.3356, 0.5335, 0.1686], ["H", "2i", 0.3559, 0.9826, 0.4252], ["H", "2i", 0.3714, 0.3686, 0.8743], ["H", "2i", 0.4461, 0.8335, 0.032], ["H", "2i", 0.4492, 0.3451, 0.409], ["O", "2i", 0.1153, 0.2014, 0.0235], ["N", "2i", 0.3798, 0.1738, 0.6582], ["N", "2i", 0.4884, 0.256, 0.1817]], "relaxed_in": "r²SCAN+rVV10", "starting_structure": "a measured one from the Crystallography Open Database"}, "ground_state": {"method": "r²SCAN+rVV10", "program": "our DFT code", "energy_above_hull_meV_per_atom": 203, "magnetic_order": "none"}, "notes_on_the_results": {"notes": ["What a shell has below the lowest energy that is counted, as in the 2s bands of N, O and F, is left out, so its count can be short. That limit may run through a band here, so the marks and centres of H 1s may depend on it.", "The remaining notes are on the crystal's structure and ground state.", "Its volume ends 6% smaller than in the measured structure from which it began. The calculation leaves out thermal and zero-point expansion."]}, "run_times": {"this_property": ["Our DFT code, r²SCAN+rVV10 single point with density of states (54 atoms, 4×4×4 k-mesh, 448-point k-mesh for the density of states): 2.0 min on 16 vCPUs (AMD EPYC)."]}}